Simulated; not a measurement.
{"formula": "CuCd2GaS4", "space_group": "Cm", "property": "spin–orbit splittings at the band edges", "method": {"name": "r²SCAN with spin–orbit coupling", "program": "dft", "known_error": "In our tests on 11 semiconductors with no atom heavier than tellurium, r²SCAN's split-off energies were typically 5% under the measured ones (in Carrier and Wei, arXiv:cond-mat/0403409), while its gaps are usually too narrow, and its spin splittings have had only one test against measurement (Sakano et al., arXiv:1205.3005)."}, "notes": ["The bands, and so the gap, were made self-consistent with spin–orbit coupling, with no atom moved.", "The remaining notes are on the crystal's structure and ground state.", "r²SCAN puts Cu's and Ag's filled d levels too high, so such a compound's gap is typically 0.6 to 1.1 eV too narrow, and can close."], "caution": "Some of these results are doubtful; see the notes after them.", "values": {"r²SCAN_gap_without_the_coupling_eV": 0.28, "r²SCAN_gap_with_the_coupling_eV": 0.27, "valence_top_at": "Γ", "conduction_bottom_at": "Γ", "valence_spin_splitting_meV": 0, "valence_spin_splitting_coefficient_α_eV_Å": 0.09, "conduction_spin_splitting_meV": 0, "conduction_spin_splitting_coefficient_α_eV_Å": 0.18}, "structure": {"cell": {"a": 14.671, "b": 3.923, "c": 6.804, "beta": 116.66}, "sites": [["Cu", "2a", 0, 0, 0], ["Cd", "2a", 0.2404, 0, 0.8885], ["Cd", "2a", 0.744, 0, 0.4193], ["Ga", "2a", 0.4957, 0, 0.4688], ["S", "2a", 0.045, 0, 0.6993], ["S", "2a", 0.3212, 0, 0.3088], ["S", "2a", 0.5526, 0, 0.2066], ["S", "2a", 0.8247, 0, 0.8229]], "relaxed_in": "r²SCAN", "starting_structure": "a calculated one from the Alexandria database"}, "ground_state": {"method": "r²SCAN", "program": "dft", "energy_above_hull_meV_per_atom": 74, "magnetic_order": "none"}, "notes_on_the_results": {"notes": ["r²SCAN's gap with the coupling, 0.27 eV, is well under HSE06's with spin–orbit coupling, 1.13, which can make the spin splittings many times too large.", "Without the coupling, neither edge is a threefold level that lies clear of the other bands, so no split-off energy is given.", "Spins at the valence edge: the band's two branches lie within 1 meV of each other. Near Γ they part by 2αk, with a linear coefficient α of 0.09 eV Å along [0 1 0] and next to nothing across it. The spins mix Rashba's pattern with Dresselhaus's. Their component along any one axis makes up at most 86% of their squared length, with each direction of k weighted by its splitting squared. By the same measure, Rashba's pattern makes up 37%.", "Spins at the conduction edge: the band's two branches lie within 1 meV of each other. Near Γ they part by 2αk, with a linear coefficient α of 0.18 eV Å along [0 1 0], 0.09 along [2 0 −3], and next to nothing at right angles to both. The spins mix Rashba's pattern with Dresselhaus's. Their component along any one axis makes up at most 80% of their squared length, with each direction of k weighted by its splitting squared. By the same measure, Rashba's pattern makes up 16%."]}, "run_times": {"this_property": ["r²SCAN+SOC single point with band energies (8 atoms, 80 k-points, with a search for the band edges over many further k-points): 30 s on 16 vCPUs (AMD EPYC)."]}}